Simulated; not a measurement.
{"formula": "KNaSO4", "space_group": "P3m1", "property": "Bader charges", "method": {"name": "r²SCAN, with Bader's analysis of the density", "program": "our DFT code", "known_error": "In our tests on over 100 crystals, our DFT code's and VASP's mean charges of an element differed by 0.01 e in the median, and by about 0.3 e at most, in perchlorates, where our DFT code's match a calculation with all the electrons."}, "notes": ["A Bader charge is not an oxidation state: in a salt it's usually smaller, and in an alloy it also counts how the atoms share the space.", "Our own script averages the atoms' charges, and gives any maximum of the density on a bond between two like atoms of a non-metal or metalloid to those atoms.", "The remaining notes are on the crystal's structure and ground state.", "The gap in r²SCAN is typically 20 to 30% too narrow, by our tests."], "values": {"mean_charges_e": {"K": 0.88, "Na": 0.91, "S": 4.07, "O": -1.47}, "mean_basin_volumes_Å3": {"K": 18.1, "Na": 8.8, "S": 3.5, "O": 16.5}}, "structure": {"cell": {"a": 5.581, "c": 7.16}, "sites": [["K", "1a", 0, 0, 0], ["K", "1b", "1/3", "2/3", 0.3328], ["Na", "1a", 0, 0, 0.4988], ["Na", "1c", "2/3", "1/3", 0.7011], ["S", "1b", "1/3", "2/3", 0.7718], ["S", "1c", "2/3", "1/3", 0.2258], ["O", "1b", "1/3", "2/3", 0.9756], ["O", "1c", "2/3", "1/3", 0.0205], ["O", "3d", 0.1891, 0.8109, 0.6981], ["O", "3d", 0.8107, 0.1893, 0.2984]], "relaxed_in": "r²SCAN", "starting_structure": "a calculated one from the Materials Project"}, "ground_state": {"method": "r²SCAN", "program": "our DFT code", "energy_above_hull_meV_per_atom": 14, "magnetic_order": "none"}, "run_times": {"this_property": ["Our DFT code, r²SCAN single point with Bader charges (14 atoms, 243 k-points): 22 s on 4 vCPUs (AMD EPYC)."]}}